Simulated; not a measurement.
{"formula": "Cu2SiSe3", "space_group": "Cc", "property": "point defect", "of": {"defect": "P on Si's site"}, "method": {"name": "DD-RSH-CAM supercell at one k-point, with the atoms held where r²SCAN left them after a search in PBEsol, and corrected for its size", "program": "VASP 6.6.1, with our DFT code for the band gap and the permittivities, and pydefect 0.10.1 for the correction", "known_error": "Seventeen donors' levels were 0.19 eV from measured ones on average, but the six deeper than 0.1 eV were 0.4 off and the worst 1.7."}, "notes": ["Charges from +1 to −1 were calculated, in a supercell of 48 atoms whose images lie 10.2 Å apart. There, at one mean-value k-point, away from Γ, VASP relaxed nine defect structures with PBEsol, and then, with r²SCAN, the best at each charge that the defect held. A relaxation stops, often at its first step in the second functional, once it is predicted to gain under 4 meV more in the first or 8 meV in the second, and that gain is counted. One that runs out of steps may have up to 50 meV left. The size correction (after Kumagai and Oba) uses a static permittivity of 11.2 to 13.8 by axis.", "Only the nearest neighbours are listed, so longer bonds may be left out.", "The remaining notes are on the crystal's structure and ground state.", "r²SCAN puts Cu's and Ag's filled d levels too high, so such a compound's gap is typically 0.6 to 1.1 eV too narrow, and can close."], "values": {"host_band_gap_eV": 1.79, "stable_charges": [1, 0, -1], "transition_levels": [{"charges": "+1/0", "above_valence_band_eV": 0.39, "below_conduction_band_eV": 1.39}, {"charges": "0/-1", "above_valence_band_eV": 0.84, "below_conduction_band_eV": 0.94}]}, "structure": {"cell": {"a": 6.676, "b": 11.727, "c": 6.681, "beta": 108.48}, "sites": [["Cu", "4a", 0, 0.0867, 0], ["Cu", "4a", 0.0088, 0.2548, 0.5013], ["Si", "4a", 0.0262, 0.4151, 0.0227], ["Se", "4a", 0.3828, 0.4152, 0.1217], ["Se", "4a", 0.3876, 0.0786, 0.143], ["Se", "4a", 0.3875, 0.2418, 0.6251]], "relaxed_in": "r²SCAN", "starting_structure": "a calculated one from the Materials Project"}, "ground_state": {"method": "r²SCAN", "program": "our DFT code", "energy_above_hull_meV_per_atom": 19, "magnetic_order": "none"}, "notes_on_the_results": {"notes": ["VASP then ran DD-RSH-CAM on three of the defect's structures and on the perfect cell, with the atoms held. Those are the states that were stable in r²SCAN or might become so, and the hybrid hasn't tested any other charge. The valence-band top is the perfect cell's highest level, moved by r²SCAN's step from its k-point to the true top, and the gap of 1.8 eV is DD-RSH-CAM's by our DFT code. DD-RSH-CAM's share of exact exchange falls from 100% at short range to 10% at long range, which is the inverse of the crystal's electronic permittivity, and is half way between at 0.4 Å. In our tests DD-RSH-CAM gives Cu₂O its measured gap, but makes those of CuCl, CuBr and CuI 0.5 to 0.8 eV too wide.", "As the Fermi level rises through the gap, the defect's charge goes from +1 to 0, then −1. (+1/0) lies 0.39 eV above the valence-band top and 1.39 eV below the conduction-band bottom. (0/−1) lies 0.84 eV above the valence-band top and 0.94 eV below the conduction-band bottom.", "Counting from the valence-band top, the study from r²SCAN's energies, in HSE06's gap of 1.4 eV, has (+1/0) at 0.44 eV; (0/−1) at 0.84 eV. That puts (+1/0) 0.96 eV and (0/−1) 0.56 eV below HSE06's conduction-band bottom.", "At a charge of +1, it has 4 Se at 2.25 to 2.56 Å, where Si had 4 Se at 2.26 to 2.41 Å. At a charge of 0, with one unpaired electron and 47% of the atoms' spin on one Se and one P, it has 3 Se at 2.26 to 2.43 Å, where Si had 4 Se at 2.26 to 2.41 Å. At a charge of −1, it has 3 Se at 2.29 to 2.48 Å, where Si had 4 Se at 2.26 to 2.41 Å."]}, "run_times": {"this_property": ["Our DFT code, r²SCAN DFPT permittivity and Born charges with their ground state (12 atoms, 180 k-points, 180-point k-mesh for the density and further k-points of its own for the field's response): 4.4 min on 16 vCPUs (AMD EPYC).", "Our DFT code, RPA@r²SCAN dielectric matrix at one q-point with its ground state (12 atoms, 3 k-points, 1,035 empty bands, 150 eV screening cutoff): 32 s on 16 vCPUs (AMD EPYC).", "Our DFT code, DD-RSH-CAM single point (12 atoms, 4×4×4 k-mesh): 2.3 min on 16 vCPUs (AMD EPYC).", "Our DFT code, DD-RSH-CAM's screened stand-in single point with band energies (12 atoms, 4×4×4 k-mesh, bands at 1 k-point): 2.8 min on 16 vCPUs (AMD EPYC).", "Our DFT code, r²SCAN single point (12 atoms, 36 k-points): 16 s on 4 vCPUs (AMD EPYC).", "Our DFT code, HSE06 single point with band energies (12 atoms, 4×4×4 k-mesh, bands at 1 k-point): 2.0 min on 16 vCPUs (AMD EPYC).", "Our DFT code, r²SCAN single point with band energies (12 atoms, 80 k-points, bands at 4 k-points): 26 s on 4 vCPUs (AMD EPYC).", "Our DFT code, r²SCAN DFPT Γ-point phonons, permittivity and Born charges with their ground state (12 atoms, 180 k-points, 180-point k-mesh for the density and further k-points of its own for the field's response): 3.1 min on 16 vCPUs (AMD EPYC).", "pydefect, finite-size charge corrections, 10 runs: 1 to 3 s each on 4 vCPUs (AMD EPYC), summing to 24 s.", "Its runs, timed or not, include those on the perfect crystal, and the semilocal search for the defect's structures."]}}